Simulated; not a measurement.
{"formula": "Y2Au3Ga5", "space_group": "P-4m2", "property": "optical response and colour of a metal", "method": {"name": "r²SCAN", "program": "dft", "known_error": "In our tests on 21 metals, its reflectance near 633 nm missed the measured one by 4 percentage points in the median, but by 19 to 28 in copper, TiN and AuAl₂, and in an earlier test by 38 in VN."}, "notes": ["The spectrum is that of independent particles, without local fields or spin–orbit coupling. The free electrons' damping isn't calculated, but taken as 0.1 eV. The transitions between bands are smeared by 0.1 eV, and their lifetimes, which would smooth peaks and dips, are left out.", "A reflectance is a flat surface's at normal incidence, and the colour is that of its mirror reflection in daylight. They and ε are means over polarisations. The film is free-standing and has that mean ε, and the sunlight is AM1.5G. The sphere is far smaller than the wavelength, and a value for a range is a mean over photon energy. The dip is the lowest clear local minimum from 390 to 750 nm, and its place is only rough.", "r²SCAN puts the filled d bands of Au too high, so any transitions from them begin too low, in a true metal by some tenths of an eV.", "The lowest plasmon is taken as the first energy at which ε₁ rises through zero with an ε₂ under 2, or under 5 if that zero is sharp. The strongest peak of energy loss can lie far higher. Over 8 eV ε₁ often grazes zero, so the plasmon can be many eV wide, and another zero could have counted. Its energy hasn't been tested against measurement."], "values": {"unscreened_plasma_energy_of_free_electrons_eV": 5.25, "least_unscreened_plasma_energy_over_polarisations_eV": 4.49, "polarisation_of_plasmon_and_onset": "across c", "lowest_plasmon_eV": 13.67, "interband_onset_eV": null, "reflectance_percent": {"450 nm": 51, "550 nm": 56, "633 nm": 54, "650 nm": 54}, "permittivity_at_633_nm": {"ε1": 0.53, "ε2": 22}, "dip_in_reflectance": {"wavelength_nm": 410, "reflectance_percent": 50}, "interband_ε2": {"0.5 eV": 53, "0.75 eV": 38, "1 eV": 19, "1.25 eV": 18, "1.5 eV": 19, "2 eV": 22, "3 eV": 15, "5 eV": 6.3}, "colour_CIELAB": {"L*": 79, "a*": -2, "b*": 4, "C*": 5}, "sunlight_absorbed_by_an_opaque_piece_percent": 40, "daylight_through_a_10_nm_film_percent": 22, "width_of_hyperbolic_range_eV": 0.0, "absorption_of_a_small_sphere_in_water_um2_per_um3": {"400 to 700 nm": 15, "700 to 1350 nm": 6.5}, "mean_interband_ε2_from_800_to_2500_nm": 27}, "structure": {"cell": {"a": 4.175, "c": 11.063}, "sites": [["Y", "2g", 0, 0.5, 0.2443], ["Au", "1a", 0, 0, 0], ["Au", "2g", 0, 0.5, 0.6393], ["Ga", "1b", 0.5, 0.5, 0], ["Ga", "1c", 0.5, 0.5, 0.5], ["Ga", "1d", 0, 0, 0.5], ["Ga", "2g", 0, 0.5, 0.8612]], "relaxed_in": "r²SCAN", "starting_structure": "a guess, made by putting other elements into another crystal's structure, and relaxing or resizing it with learned potentials"}, "ground_state": {"method": "r²SCAN", "program": "dft", "energy_above_hull_meV_per_atom": 0, "magnetic_order": "none"}, "notes_on_the_results": {"notes": ["The free electrons' plasma energy is 5.25 eV (5.6 across c and 4.5 along c). The plasmon is given for light polarised across c, where the crystal conducts best. That polarisation's ε₁ first rises through zero at 1.43 eV, but with an ε₂ of 22 that is too damped to count as a plasmon. The lowest zero that is sharp, or has little loss, is the plasmon at 13.67 eV.", "Up to 8 eV, the mean ε₂ of the transitions between bands has a local peak of 22 at 2.0 eV. For light polarised across c, the ε₂ of the transitions between bands is already over 1 at 0.3 eV, the lowest energy that is looked at, so no onset is given. A clear window, in which it stays under 1 just above the plasmon, is looked for only where the plasmon lies under 5 eV.", "At 633 nm, depending on the polarisation, it reflects 57% across c and 50% along c, a contrast of 7 points.", "The absorption of a small sphere of it in water has no strong, clear peak between 0.5 and 5 eV, but rises to 85 μm² per μm³ by 5 eV. The sphere's plasmon needs ε₁ near −3.5 and a small ε₂.", "From 1.98 eV to 2.84 eV, ε₁ is negative for one polarisation and positive for another, and that is the widest of several such stretches. But to count as hyperbolic it has to be larger in size than ε₂ in both, and no such range is 0.05 eV wide. Within that stretch it comes nearest at 2.16 eV, where ε is −4.6 + 23i across c and 2.3 + 17i along c."]}, "run_times": {"this_property": ["r²SCAN single point with independent-particle optics (10 atoms, 324 k-points, 162-point k-mesh for the optics, 140 bands, k·p interpolation between the k-points): 2.0 min on 4 vCPUs (Intel Xeon)."]}}